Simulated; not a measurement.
{"fragment": "SiH3", "formula": "SiH3", "covered_by": "(Cp)*, 5 in the cell, or 3.2 a nm²", "abbreviations": {"Cp": "cyclopentadienyl, C5H5"}, "face": "IrSi(011)", "about": "Part of a network of reactions for the thermal atomic layer deposition of IrSi on itself. The slab was cut from the crystal at rev-vdW-DF2's lattice (a = 5.556, b = 3.295, c = 6.265 Å), and is 7.4 Å thick, with its lowest 50% of atoms held and Si outermost. In rev-vdW-DF2 it had the lowest surface energy, by only 1 to 3%, of 38 endings of 9 low-index faces that aren't polar, each in its smallest cell, at chemical potentials midway between those of the film's equilibria with its two neighbouring solids. In rev-vdW-DF2's tests of this slab with Cl, CO and an adatom, a finer k-mesh than the energies' moved an energy of adsorption by up to 0.03 eV (1.6%), and more held layers by 0.07 eV (4.1%), where the percentages are of those energies' mean size.", "method": "Plane-wave PAW DFT in our DFT code. rev-vdW-DF2 made the structures and vibrations, from starts that learned potentials proposed, and r²SCAN+rVV10, optB88-vdW and RPBE are single points on those structures. optB88-vdW is close kin to rev-vdW-DF2, so their agreement shows little. RPBE has no dispersion, so it binds large fragments too weakly, to the slab and to each other. A star marks what is adsorbed. Energies are electronic, with no zero-point energy unless they say so. PET-MAD ran with D3 dispersion. The slab is Ir48Si48, with its lowest 48 atoms held, in a cell of 1.57 nm² by 25 Å, with a dipole correction. Its k-mesh is 2×2 shifted for structures and 2×2 shifted for energies, which are extrapolated from a Gaussian smearing of 0.2 eV. Each energy had a search for lower electronic states. rev-vdW-DF2's also tested for a magnet, and the other methods have spin only where it found one. In a bond or a structure the slab's atoms are marked (s) and the layer's (l), and z is from the slab's highest atom under the layer alone. Atoms count as bonded within 1.22 times the sum of their covalent radii plus 0.1 Å, and hollows of different stacking aren't told apart. Wavenumbers are with the slab held still, so by the reduced mass the stretch of a bond to one of its atoms is too low, by up to about half where that atom is much the lighter. The layer is held still too, so the stretch of a heavy atom's bond to one of its light atoms can be several times too low. The layer's copies are spectators, and whatever the equation names is added to them. Every structure has that same count, which stay whole on the slab but are arranged anew, and its energy is taken against the layer alone, as its own search arranged it, which needn't be the lowest way. What is added can squeeze the spectators into the rest of a small cell, which can cost more than on a wide face at this coverage. Only a metal atom that is added, bare or in a complex, may bond to spectators, and not if one of its ligands is their like. Any other bond to one counts as another species, and so as another step. Whether such a layer would form, or last at a process's temperature, isn't tested here.", "the_layer_alone_in_rev-vdW-DF2": {"copies_by_their_bonds": {"C to 1 Ir; C to 1 Si (×2)": 3, "C to 1 Si": 2}}, "known_errors": ["Against 9 binding energies of H, O and small molecules on Ru, Rh and Ir, derived from measurements, the mean absolute error was 0.33 eV (29% of the mean size) in rev-vdW-DF2, 0.49 (43%) in r²SCAN+rVV10, 0.33 (29%) in optB88-vdW and 0.29 (25%) in RPBE. In rev-vdW-DF2, all of them were too strong. RPBE's error is mostly that of NH₃ and two alkanes, which it binds too weakly or not at all. In rev-vdW-DF2, 7 differences between them of over 0.2 eV (0.61 on average) were 25% off, and 100% had the right sign. So rev-vdW-DF2 missed our pass mark (0.2 eV and 25%, with differences under 50% off and 85% right in sign). Trends between faces are barely tested. No measured case had a halogen, a precursor or a large ligand, or was on Mo or a compound.", "That check is of clean faces. Among spectators only two values were checked, water's binding among O on Ru and CO's barrier to burning among O on Rh (with 0.44 of a layer, against the measured 0.5), and the mean absolute error was 0.18 eV (20% of the mean size) in rev-vdW-DF2, 0.33 (37%) in r²SCAN+rVV10, 0.18 (21%) in optB88-vdW and 0.27 (30%) in RPBE. These are too few for a pass.", "A lower arrangement may exist. A fragment that is no step's reactant has seldom had such a start.", "Of 161 random states and tops on covered faces, a search twice as long from another seed found one lower by over 0.1 eV for 29 (18%), by 1.12 eV at most, and only a higher one for 25. It found one for 1 of the 2 that had none.", "In 14 random cases with no spin in the narrower cells, VASP's r²SCAN+rVV10 gave the saddles' heights over their two ends within 0.008 eV of this program's on average (1.0% of their mean size), and 0.04 eV at worst."], "search": "The learned potential PET-MAD relaxed 56 starts, and then 48 changes to the lowest. Some were set aside, as it broke up (13 starts); a spectator broke up (1 start). Another learned potential relaxed the lowest again. DFT relaxed 3 of the proposed structures.", "reaction": "SiH4(g) → SiH3* + 0.5 H2(g)", "its_energy_eV": {"covered": {"rev-vdW-DF2": -1.62, "r²SCAN+rVV10": -1.84, "optB88-vdW": -1.48, "RPBE": -0.73, "range": "1.11 eV, 78% of their mean size (0.36 eV without RPBE)", "signs": "agree"}}, "in_rev-vdW-DF2": {"bonded": "Si to 2 Ir; H to 1 Ir", "bonds_to_the_slab_Å": {"Si1–Ir(s)": [2.34, 2.46], "H4–Ir(s)": [1.72]}, "own_bonds_Å": {"Si1–H2": 1.5, "Si1–H3": 1.5, "Si1–H4": 1.78}, "bader_charge_e": 0.55, "bader_charges_e": {"Si1": 2.16, "H2": -0.64, "H3": -0.65, "H4": -0.32}, "work_function_eV": {"the_layer_alone": 4.48, "with_it": 4.44}, "wavenumbers_cm-1": "135 231 348 429 520 567 679 937 951 1665 2109 2114", "to_the_nearest_spectators_Å": ["H2–H(l) 2.35", "H3–H(l) 3.03", "H4–H(l) 3.28"], "structure_Å": "Si1 0.00 0.00 1.07; H2 -0.07 -0.98 2.20; H3 0.38 1.31 1.70; H4 -1.77 -0.10 0.94; Ir(s) 0.97 -0.65 -0.96; Ir(s) -1.66 0.39 -0.70; H(l) -0.66 -3.07 3.10; H(l) 0.37 4.18 2.64; H(l) -3.67 -2.68 1.66"}, "notes": ["So that value says nothing of the layer's effect, and isn't given."], "run_times": ["a search for a fragment's layers with the learned potential PET-MAD (196 atoms): 4,576 s on 16 vCPUs (AMD EPYC).", "anneals by molecular dynamics, and relaxations with a learned potential, and not DFT (146 atoms): 101 s on one shared H100.", "relaxations with a learned potential, and not DFT, 2 runs (146 to 150 atoms): 2 to 3 s each on one shared H100.", "rev-vdW-DF2 relaxation of a slab in our DFT code, 7 runs (146 to 150 atoms): 269 to 899 s each on 16 vCPUs (AMD EPYC).", "rev-vdW-DF2 single point on a slab in our DFT code, with a search for lower electronic states, 3 runs (146 to 150 atoms): 50 to 537 s each on 16 vCPUs (AMD EPYC).", "a search for a fragment's poses with the learned potential PET-MAD (100 atoms): 189 s on 16 vCPUs (AMD EPYC).", "a search for a fragment's poses among spectators with the learned potential PET-MAD (150 atoms): 1,295 s on 16 vCPUs (AMD EPYC).", "r²SCAN+rVV10 single point on a slab in our DFT code, with a search for lower electronic states, 2 runs (146 to 150 atoms): 253 to 300 s each on 16 vCPUs (AMD EPYC).", "optB88-vdW single point on a slab in our DFT code, with a search for lower electronic states, 2 runs (146 to 150 atoms): 66 to 84 s each on 16 vCPUs (AMD EPYC).", "RPBE single point on a slab in our DFT code, with a search for lower electronic states, 2 runs (146 to 150 atoms): 42 to 81 s each on 16 vCPUs (AMD EPYC, Intel Xeon).", "rev-vdW-DF2 force constants of an adsorbate by finite differences in our DFT code (150 atoms): 644 s on 16 vCPUs (AMD EPYC)."]}